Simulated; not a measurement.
{"formula": "Y5SnS5", "space_group": "C2/m", "property": "optical response and colour of a metal", "method": {"name": "r²SCAN+rVV10", "program": "dft", "known_error": "In our tests on 21 metals, its reflectance near 633 nm missed the measured one by 4 percentage points in the median, but by 19 to 28 in copper, TiN and AuAl₂, and in an earlier test by 38 in VN."}, "notes": ["The spectrum is that of independent particles, without local fields or spin–orbit coupling. The free electrons' damping isn't calculated, but taken as 0.1 eV. The transitions between bands are smeared by 0.1 eV, and their lifetimes, which would smooth peaks and dips, are left out.", "A reflectance is a flat surface's at normal incidence, and the colour is that of its mirror reflection in daylight. They and ε are means over polarisations. The film is free-standing and has that mean ε, and the sunlight is AM1.5G. The sphere is far smaller than the wavelength, and a value for a range is a mean over photon energy. The dip is the lowest clear local minimum from 390 to 750 nm, and its place is only rough.", "The lowest plasmon is taken as the first energy at which ε₁ rises through zero with an ε₂ under 2, or under 5 if that zero is sharp. The strongest peak of energy loss can lie far higher."], "structure": {"cell": {"a": 12.61, "b": 5.662, "c": 8.03, "beta": 108.45}, "sites": [["Y", "2a", 0, 0, 0], ["Y", "4i", 0.3301, 0, 0.6542], ["Y", "4i", 0.3342, 0, 0.1808], ["Sn", "2b", 0, 0.5, 0], ["S", "2d", 0, 0.5, 0.5], ["S", "4i", 0.1685, 0, 0.3335], ["S", "4i", 0.1734, 0, 0.8421]], "relaxed_in": "r²SCAN+rVV10", "starting_structure": "a calculated one from the Alexandria database"}, "values": {"unscreened_plasma_energy_of_free_electrons_eV": 2.84, "least_unscreened_plasma_energy_over_polarisations_eV": 2.51, "polarisation_of_plasmon_and_onset": "in the direction in which the crystal conducts best", "lowest_plasmon_eV": 1.02, "interband_onset_eV": null, "width_of_clear_window_above_plasmon_eV": 0.06, "reflectance_percent": {"450 nm": 22, "550 nm": 24, "633 nm": 28, "650 nm": 28}, "permittivity_at_633_nm": {"ε1": 5.1, "ε2": 6.4}, "dip_in_reflectance": {"wavelength_nm": 480, "reflectance_percent": 21}, "interband_ε2": {"0.5 eV": 6.4, "0.75 eV": 3.5, "1 eV": 2.4, "1.25 eV": 3.0, "1.5 eV": 4.6, "2 eV": 6.3, "3 eV": 4.3, "5 eV": 5.9}, "colour_CIELAB": {"L*": 57, "a*": 5, "b*": 4, "C*": 6}, "sunlight_absorbed_by_an_opaque_piece_percent": 71, "daylight_through_a_10_nm_film_percent": 59, "width_of_hyperbolic_range_eV": 0.0, "absorption_of_a_small_sphere_in_water_um2_per_um3": {"400 to 700 nm": 13, "700 to 1350 nm": 8.7}, "mean_interband_ε2_from_800_to_2500_nm": 3.5}, "ground_state": {"method": "r²SCAN+rVV10", "program": "dft", "energy_above_hull_meV_per_atom": 81, "magnetic_order": "none"}, "notes_on_the_results": {"notes": ["The free electrons' plasma energy is 2.84 eV (3.2 along b, 2.8 at 41° from c and 2.5 at 22° from a). The plasmon is given for light polarised in the direction in which the crystal conducts best. With the transitions between bands, the lowest plasmon lies at 1.02 eV, where that polarisation's ε₁ rises through zero and ε₂, with the free electrons' part, is 1.8.", "Up to 8 eV, the mean ε₂ of the transitions between bands has local peaks of 6.3 at 1.9 eV, 7.1 at 4.3 eV and 6.6 at 6.6 eV. For light polarised in the direction in which the crystal conducts best, the ε₂ of the transitions between bands is already over 1 at 0.3 eV, the lowest energy that is looked at, so no onset is given. But it falls under 1 higher up. Counting only energies below 5 eV, it stays there longest from 0.88 eV, and that stretch ends at 1.08 eV. It stays under 1 from the plasmon up to 1.08 eV, which is a clear window of 0.06 eV, less than the transitions are smeared by.", "At 633 nm, depending on the polarisation, the reflectance runs from 24 to 33%, a contrast of 9 points.", "Between 0.5 and 5 eV, a small sphere of it in water absorbs with its most prominent peak at 0.92 eV, where its cross-section for each volume is 27 μm² per μm³ and ε is −3.1 + 2.2i for the polarisation that absorbs most. By 5 eV that cross-section has risen further, to 39. The sphere's plasmon needs ε₁ near −3.5 and a small ε₂.", "From 7.38 eV to 8 eV, the highest that is looked at, ε₁ is negative for one polarisation and positive for another, and that is the widest of several such stretches. But to count as hyperbolic it has to be larger in size than ε₂ in both, and no such range is 0.05 eV wide. Within that stretch it comes nearest at 7.99 eV, where ε is −1.2 + 6.2i at 45° from a and 0.78 + 5.3i along b."]}, "run_times": {"this_property": ["r²SCAN+rVV10 single point with independent-particle optics (11 atoms, 240 k-points, 120-point k-mesh for the optics, 153 bands, k·p interpolation between the k-points): 37 s on 16 vCPUs (AMD EPYC)."]}}